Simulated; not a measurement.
{"formula": "NbFeNiRu", "space_group": "Pmmm", "property": "electric field gradients and quadrupole couplings", "method": {"name": "r²SCAN", "program": "our DFT code", "known_error": "In our tests on 74 crystals, none a known magnet or with a U, 83 quadrupole couplings lay typically 10% from the measured ones, but small ones can be far off, and in four salts with nearly degenerate d orbitals Fe's Mössbauer splittings were mostly 1.6 to 3 times too large."}, "notes": ["The gradients are for atoms at rest. Vzz is the tensor's principal value of largest size. A coupling is the size of eQVzz/h, for the isotope's tabulated quadrupole moment Q (Stone, IAEA, INDC(NDS)-0833, 2021).", "The gradient at Ni is less sure than the known error says. In our repeats of gradients over 0.3 × 10²¹ V/m² that passed our other checks, our DFT code's and VASP's sizes differed by over a quarter at 17 of 48 sites of Ni and 12 of 44 of Ir, against 4% of all others.", "The gradients are those of the magnetic state, whose order, uneven filling of the orbitals or slight distortion can give a site a gradient or an asymmetry that the structure's symmetry forbids. Where it makes a site's atoms differ, the largest is given. An NQR line leaves out the hyperfine field of that order, which would split it.", "The remaining notes are on the crystal's structure and ground state.", "r²SCAN puts the magnetic metals Cr, Fe and Co too low in energy beside many of their compounds, so one that has been made can seem unstable, most of all where that element is among its competing phases.", "r²SCAN can give a metal moments that are too large, or that the real one lacks, and can choose the wrong order."], "caution": "Some of these results are doubtful; see the notes after them.", "structure": {"cell": {"a": 3.628, "b": 3.763, "c": 3.912}, "sites": [["Nb", "1a", 0, 0, 0], ["Fe", "1g", 0, 0.5, 0.5], ["Ni", "1d", 0.5, 0, 0.5], ["Ru", "1f", 0.5, 0.5, 0]], "relaxed_in": "r²SCAN", "starting_structure": "a calculated one from the Alexandria database"}, "values": {"sites": {"Nb": {"Vzz_1e21_V_per_m2": 0.31, "asymmetry": 0.33, "Vzz_axis": "along a", "isotope": "93Nb", "quadrupole_coupling_size_MHz": 2.38, "highest_NQR_line_MHz": 0.393}, "Fe": {"Vzz_1e21_V_per_m2": 4.95, "asymmetry": 0.98}, "Ni": {"Vzz_1e21_V_per_m2": 2.16, "asymmetry": 0.1, "isotope": "61Ni", "quadrupole_coupling_size_MHz": 8.48, "highest_NQR_line_MHz": 4.24}, "Ru": {"Vzz_1e21_V_per_m2": -6.11, "asymmetry": 0.17, "isotope": "101Ru", "quadrupole_coupling_size_MHz": 68.0, "highest_NQR_line_MHz": 20.3}}}, "ground_state": {"method": "r²SCAN", "program": "our DFT code", "energy_above_hull_meV_per_atom": 70, "magnetic_order": "ferromagnetic"}, "notes_on_the_results": {"notes": ["By Löwdin's projections, Nb's d orbitals hold 4.36 electrons, and dxy + dx²−y² − (dxz + dyz)/2 − dz² is +0.01, with z along the axis of Vzz. These counts move charge from anions to cations, so they compare only between sites with like neighbours, and to about 0.03 electron. A positive imbalance makes Vzz more positive, but uneven p orbitals, which aren't counted, often outweigh it.", "At Fe, Ni and Ru, a coarser mesh of k-points may change the gradient by up to a quarter, or by 0.04 × 10²¹ V/m² where it is small.", "Where the asymmetry is near 1, Vzz's sign and axis say little."]}, "run_times": {"this_property": ["Our DFT code, r²SCAN single point with electric field gradients, 2 runs (4 atoms, spin-polarised): 77 s (7,200 k-points) and 2.7 min (18,480 k-points) on 16 vCPUs (AMD EPYC).", "Our DFT code, r²SCAN single point (4 atoms, 3,744 k-points, spin-polarised): 50 s on 16 vCPUs (AMD EPYC).", "Together these used 77 vCPU-minutes."]}}